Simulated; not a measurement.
{"formula": "Lu2FeAl4Ge2", "space_group": "I4/mmm", "property": "Bader charges", "method": {"name": "r²SCAN, with Bader's analysis of the density", "program": "our DFT code", "known_error": "In our tests on over 100 crystals, our DFT code's and VASP's mean charges of an element differed by 0.01 e in the median, and by about 0.3 e at most, in perchlorates, where our DFT code's match a calculation with all the electrons."}, "notes": ["A Bader charge is not an oxidation state: in a salt it's usually smaller, and in an alloy it also counts how the atoms share the space.", "Our own script averages the atoms' charges, and gives any maximum of the density on a bond between two like atoms of a non-metal or metalloid to those atoms.", "Electrons between the atoms, as in an electride, count as an atom's unless the density has a maximum there.", "The remaining notes are on the crystal's structure and ground state.", "r²SCAN can give a metal moments that are too large, or that the real one lacks, and can choose the wrong order."], "values": {"mean_charges_e": {"Lu": 1.52, "Fe": -4.41, "Al": 1.39, "Ge": -2.09}, "mean_basin_volumes_Å3": {"Lu": 15.6, "Fe": 31.9, "Al": 9.4, "Ge": 29.6}}, "structure": {"cell": {"a": 4.075, "c": 19.256}, "sites": [["Lu", "4e", 0, 0, 0.1837], ["Fe", "2a", 0, 0, 0], ["Al", "8g", 0, 0.5, 0.0668], ["Ge", "4e", 0, 0, 0.333]], "relaxed_in": "r²SCAN", "starting_structure": "a calculated one, made by putting other elements into a structure from the Materials Project or the Crystallography Open Database and relaxing it with the learned potential PET-OMat"}, "ground_state": {"method": "r²SCAN", "program": "our DFT code", "energy_above_hull_meV_per_atom": 0, "magnetic_order": "antiferromagnetic"}, "run_times": {"this_property": ["Our DFT code, r²SCAN single point with Bader charges (18 atoms, 280 k-points, spin-polarised): 48 s on 16 vCPUs (AMD EPYC)."]}}